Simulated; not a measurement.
{"formula": "MnPd4Sb", "space_group": "C2/m", "property": "Bader charges", "method": {"name": "r²SCAN, with Bader's analysis of the density", "program": "our DFT code", "known_error": "In our tests on over 100 crystals, our DFT code's and VASP's mean charges of an element differed by 0.01 e in the median, and by about 0.3 e at most, in perchlorates, where our DFT code's match a calculation with all the electrons."}, "notes": ["A Bader charge is not an oxidation state: in a salt it's usually smaller, and in an alloy it also counts how the atoms share the space.", "Our own script averages the atoms' charges, and gives any maximum of the density on a bond between two like atoms of a non-metal or metalloid to those atoms.", "Electrons between the atoms, as in an electride, count as an atom's unless the density has a maximum there.", "The values leave out spin–orbit coupling.", "The remaining notes are on the crystal's structure and ground state.", "r²SCAN can give a metal moments that are too large, or that the real one lacks, and can choose the wrong order."], "caution": "The crystal's structure or ground state is in some doubt; see the notes after the results.", "structure": {"cell": {"a": 9.06, "b": 3.826, "c": 5.795, "beta": 109.06}, "sites": [["Mn", "2a", 0, 0, 0], ["Pd", "4i", 0.3341, 0, 0.1633], ["Pd", "4i", 0.3394, 0, 0.6745], ["Sb", "2c", 0, 0, 0.5]], "relaxed_in": "r²SCAN", "starting_structure": "a calculated one from the Alexandria database"}, "values": {"mean_charges_e": {"Mn": 0.93, "Pd": -0.34, "Sb": 0.42}, "mean_basin_volumes_Å3": {"Mn": 11.1, "Pd": 16.5, "Sb": 17.8}}, "ground_state": {"method": "r²SCAN", "program": "our DFT code", "energy_above_hull_meV_per_atom": 66, "magnetic_order": "ferromagnetic", "kind_of_order_is_decided_in_this_method": false}, "notes_on_the_results": {"notes": ["The remaining notes are on the crystal's structure and ground state.", "The magnetic order is undecided, since the lowest states are too close to rank with confidence."]}, "run_times": {"this_property": ["Our DFT code, r²SCAN single point with Bader charges (6 atoms, 1,280 k-points, spin-polarised): 91 s on 16 vCPUs (Intel Xeon)."]}}